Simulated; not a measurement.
{"formula": "SrGe2", "space_group": "P-3m1", "property": "relaxed structure and ground state", "method": {"name": "B3LYP", "program": "dft", "in_general": "The crystal is relaxed with density functional theory in a plane-wave PAW code, using B3LYP, a hybrid functional that was fitted to molecules, with a fifth of exact exchange, with spin. DFT starts from a learned potential's guess (PET-MAD or PET-OMat) where that lies near the starting structure, and from the starting structure too where the guess goes far. A few collinear magnetic orders are tried wherever a moment survives, and the relaxation keeps the starting symmetry unless such an order lowers it. All this is at 0 K, for perfectly ordered crystals, without zero-point energy, spin–orbit coupling, a Hubbard U or long-range dispersion forces. Here r²SCAN relaxes each crystal first and searches its magnetic orders. B3LYP then relaxes it again on a coarser k-mesh, and its energy is corrected to the usual mesh by the change that r²SCAN shows between the two. In HSE06, where we tested it, that leaves an error of about 2 meV per atom in an insulator, and up to 20 in a metal. Where both functionals give a crystal no moments and a gap of over 0.15 eV, and r²SCAN shows that the coarser mesh displaces its structure, that is corrected in the same way."}, "caution": "Some of these results are doubtful; see the notes after them.", "structure": {"cell": {"a": 4.174, "c": 5.291}, "sites": [["Sr", "1a", 0, 0, 0], ["Ge", "2d", "1/3", "2/3", 0.4026]], "relaxed_in": "B3LYP", "starting_structure": "a measured one from the Crystallography Open Database", "before_relaxation": {"space_group": "P-3m1", "cell": {"a": 4.104, "c": 5.165}, "sites": [["Sr", "1a", 0, 0, 0], ["Ge", "2d", "1/3", "2/3", 0.406]]}}, "values": {"volume_Å3_per_atom": 26.61, "density_g_per_cm3": 4.84, "formation_energy_eV_per_atom": -0.527, "magnetic_order": "none"}, "measured": ["Measured at an unlisted temperature: a = 4.104 Å and c = 5.165 Å (Zeitschrift für Naturforschung B 34, 524, 1979; COD 7221212). That crystal was made under high pressure. The relaxed volume is 6.0% larger. In the measured cell, the relaxed fractional coordinates put every atom within 0.02 Å of its measured place."], "notes_on_the_results": {"notes": ["Relaxed SrGe₂: space group P-3m1, 3 atoms in the primitive cell, 26.61 Å³ per atom, 4.84 g/cm³", "Neighbours: Sr has 6 Ge at 3.22 Å [octahedron, angles 81 to 99°]. Ge has 3 Ge at 2.62 Å and 3 Sr at 3.22 Å.", "Formation energy: −0.527 eV per atom, from fcc Sr (space group Fm-3m) and Ge (space group Fd-3m).", "Magnetism: no moments.", "r²SCAN had relaxed the crystal to 25.37 Å³ per atom.", "Band gap (B3LYP): not settled. The run ends with no gap, but an unscreened hybrid keeps a slight overlap of bands that its start had, so a gap of a few tenths of an eV isn't ruled out."]}, "run_times": {"this_calculation": ["r²SCAN single point, 5 runs (3 atoms): from 3 s (144 k-points, spin-polarised) to 12 s (3,159 k-points) on 4 vCPUs, summing to 27 s.", "r²SCAN relaxation, 2 runs (3 atoms): 4 s (288 k-points, 6 steps) and 5 s (486 k-points, 5 steps) on 4 vCPUs (AMD EPYC).", "r²SCAN relaxation (3 atoms, 3,328 k-points, 6 steps): 14 s on 16 vCPUs (AMD EPYC).", "B3LYP relaxation (3 atoms, 288 k-points, 6 steps): 31 s on 16 vCPUs (AMD EPYC).", "r²SCAN single point with band energies, 4 runs (3 atoms, 800 k-points): from 4 s (bands at 23 k-points) to 18 s (bands at 886 k-points) on 4 vCPUs, summing to 40 s.", "B3LYP single point (3 atoms, 240 k-points): 7 s on 16 vCPUs (Intel Xeon).", "B3LYP single point with band energies, 3 runs (3 atoms, 240 k-points): from 9 s (bands at 11 k-points) to 16 s (bands at 6 k-points) on 16 vCPUs (AMD EPYC), summing to 36 s.", "Together these used 29 vCPU-minutes."]}}